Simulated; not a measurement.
{"formula": "CuInSnSe4", "space_group": "Imma", "property": "refractive index and optical absorption", "method": {"name": "r²SCAN+rVV10 by independent particles, moved to HSE06's gap, without excitons, local fields, phonons or spin–orbit coupling", "program": "dft", "known_error": "In our tests on 54 crystals with direct gaps over 1.2 eV, it missed the refractive index measured below the gap by 3% on average, while Abbe numbers were about a quarter too high, and absorption near the edge was often only half the measured."}, "notes": ["The onsets share the error of HSE06's gap. In our tests on 80 compounds of Cu or Ag, HSE06 missed the measured gap by 0.35 eV on average, and was usually too narrow.", "The remaining notes are on the crystal's structure and ground state.", "r²SCAN+rVV10 puts Cu's and Ag's filled d levels too high, so such a compound's gap is typically 0.6 to 1.1 eV too narrow, and can close."], "caution": "Some of these results are doubtful; see the notes after them.", "structure": {"cell": {"a": 7.771, "b": 7.816, "c": 10.991}, "sites": [["Cu", "4e", 0, 0.25, 0.6336], ["In", "4c", 0.25, 0.25, 0.25], ["Sn", "4a", 0, 0, 0], ["Se", "8h", 0, 0.0059, 0.2452], ["Se", "8i", 0.247, 0.25, 0.999]], "relaxed_in": "r²SCAN+rVV10", "starting_structure": "a calculated one from the Alexandria database"}, "values": {"refractive_index_at_long_wavelengths": 3.33, "electronic_permittivity": 11.1, "refractive_index_at_589_nm": 3.18, "refractive_index_at_589_nm_by_polarisation": {"along a": 3.04, "along b": 3.2, "along c": 3.31}, "birefringence_at_long_wavelengths": 0.133, "birefringence_at_589_nm": 0.269, "abbe_number": null, "onset_of_direct_absorption_at_1_per_μm_eV": 0.84, "onset_above_band_gap_eV": 0.32, "onset_of_direct_absorption_at_10_per_μm_eV": 1.51, "direct_absorption_at_589_nm_per_μm": 14, "efficiency_of_an_ideal_solar_cell_0.5_μm_thick_by_direct_absorption_percent": 12.5}, "ground_state": {"method": "r²SCAN+rVV10", "program": "dft", "energy_above_hull_meV_per_atom": 3, "magnetic_order": "none"}, "notes_on_the_results": {"notes": ["Every transition is moved up by 0.47 eV, which makes the least direct gap 0.82 eV, as in HSE06. The band gap in HSE06 is 0.52 eV, and without phonons nothing is absorbed between the two.", "The transition across r²SCAN+rVV10's least direct gap, at Γ, is allowed: its Kane energy 2|p|²/m is 4.69 eV, as a mean over polarisations (5.3 along a, 3.5 along b and 5.3 along c). That is summed over the 3 transitions within about 0.03 eV of the lowest.", "The polarisations' onsets lie close together: their spread, from where one reaches 1 per μm to where all do, is 0.04 eV.", "Up to 8 eV, the mean ε₂, smoothed by 0.1 eV, has peaks of 4.9 at 1.6 eV, 12 at 4.1 eV and 12 at 5.5 eV.", "Light of 589 nm lies above the direct gap, so the index there is the real part of a complex one, which we haven't tested and which can change fast with the wavelength. The mean index rises by 0.0191 from 656 to 486 nm, for an Abbe number of 114.4, which doesn't count, since the crystal absorbs at or near those wavelengths.", "Sunlight (AM1.5G) offers 66.0 mA/cm² above the band gap of 0.52 eV, of which a film 500 nm thick on a mirror, with no reflection at its front, absorbs 52.7 by direct transitions. With only the radiative loss of a perfect absorber with that gap, a film's efficiency would be 12.5%. That is as uncertain as the absorption near the edge.", "The shift exceeds the gap that it corrects, so the strength of the absorption near the edge is uncertain.", "Spin–orbit coupling, which is left out, narrows the least direct gap by 0.12 eV, and may move the onsets by as much."]}, "run_times": {"this_property": ["HSE06 single point with band energies, 5 runs (14 atoms, 48 k-points): from 36 s (bands at 4 k-points) to 54 s (bands at 8 k-points) on 16 vCPUs (AMD EPYC), summing to 3.4 min.", "HSE06 single point (14 atoms, 48 k-points): 32 s on 16 vCPUs (AMD EPYC).", "r²SCAN+rVV10 single point with independent-particle optics (14 atoms, 5×5×5 k-mesh, 172 bands, k·p interpolation between the k-points): 99 s on 4 vCPUs (AMD EPYC).", "r²SCAN+rVV10 single point with independent-particle optics (14 atoms, 5×5×5 k-mesh, 1 k-point for the optics, 18 empty bands): 55 s on 4 vCPUs (AMD EPYC).", "Together these used 73 vCPU-minutes."]}}